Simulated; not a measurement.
{"formula": "Ni2SiO4", "space_group": "Pnma", "property": "lattice thermal conductivity", "of": {"temperature_K": 600}, "method": {"name": "the phonons' Boltzmann equation with three-phonon, four-phonon and isotope scattering but none by spins, and wave-like tunnelling between branches, on forces from r²SCAN+U", "program": "The DFT code, phono3py 4.13 and FourPhonon 1.3, with our own scripts for the force constants", "known_error": "In our test of r²SCAN near 300 K on 44 crystals that are bonded in three dimensions, it lay typically 13% above single crystals' measured values and 50% above polycrystals', and one in ten was off by a factor of 2. None of those was a metal or a magnet, or held hydrogen."}, "notes": ["The conductivity is a mean over directions, for the perfect lattice as it is at 0 K, whether or not that survives to this temperature.", "The force constants were fitted to the forces in 26 randomly displaced supercells, with Born charges found by perturbation theory with PBEsol+U, on the crystal as relaxed in that.", "The strongest bonds set the cubic forces' share, which says little of a loosely held atom.", "The carriers' medians are weighted by the heat that each mode carries, and that of the free path needn't be the product of the other two. These medians follow whichever modes still carry the heat, so more scattering can raise them.", "Branches are counted from the lowest at each wavevector.", "The phonons' mesh has 189 wavevectors, and a listed mode's share of the heat is that of all its equivalent wavevectors together. The modes nearest Γ also stand for the longer waves that the mesh misses, so their shares, and those of the lowest frequencies, depend on the mesh.", "Tunnelling between branches is in the conductivity, and is left out of the shares of the heat and of the medians. Tunnelling isn't calculated again for any figure in grains, with one isotope or without four-phonon scattering.", "The grains' walls are taken to scatter every phonon.", "The heat capacity and the diffusivity too are the vibrations' alone.", "Wavevectors q are in the reciprocal axes of the conventional cell.", "The remaining notes are on the crystal's structure and ground state.", "In our tests on oxides of divalent Mn or Ni, the gap in r²SCAN with a U was mostly too narrow, by up to 1.8 eV.", "r²SCAN+U can choose the wrong magnetic order, or give one to a crystal that really has none."], "values": {"conductivity_W_per_m_K": 6.0, "conductivity_by_axis_W_per_m_K": {"a": 4.2, "b": 6.3, "c": 7.5}, "isotopically_pure_conductivity_W_per_m_K": 6.1, "conductivity_in_100_nm_grains_W_per_m_K": 4.4, "lattice_thermal_diffusivity_mm2_per_s": 1.6, "isochoric_heat_capacity_MJ_per_m3_K": 3.65, "heat_carriers": {"median_free_path_nm": 26, "median_speed_km_per_s": 3.9, "median_lifetime_ps": 5.5, "percent_of_heat_capacity_that_carries_half_the_heat": 0.6}, "frequency_below_which_heat_is_carried_cm-1": {"50%": 80, "90%": 182}, "percent_of_heat_by_frequency_cm-1": {"0 to 50": 15, "50 to 100": 46, "100 to 150": 23, "150 to 200": 7, "200 to 250": 2, "250 to 300": 1, "over 300": 5}, "percent_of_heat_by_branch": {"1": 20, "2": 30, "3": 21, "4": 6, "5": 6, "6": 2, "7 to 84": 16}, "modes_that_carry_the_most_heat": [{"branch": 3, "at": "q = (0, 0, 1/9)", "equivalent_wavevectors": 2, "frequency_cm-1": 65, "speed_km_per_s": 8.1, "lifetime_ps": 27, "percent_of_heat": 7.6}, {"branch": 2, "at": "q = (0, 1/7, 1/9)", "equivalent_wavevectors": 4, "frequency_cm-1": 47, "speed_km_per_s": 4.2, "lifetime_ps": 36, "percent_of_heat": 5.0}, {"branch": 2, "at": "q = (1/3, 0, 1/9)", "equivalent_wavevectors": 4, "frequency_cm-1": 55, "speed_km_per_s": 4.0, "lifetime_ps": 30, "percent_of_heat": 4.9}, {"branch": 3, "at": "q = (0, 1/7, 0)", "equivalent_wavevectors": 2, "frequency_cm-1": 57, "speed_km_per_s": 7.0, "lifetime_ps": 18, "percent_of_heat": 3.8}, {"branch": 2, "at": "q = (1/3, 1/7, 1/9)", "equivalent_wavevectors": 8, "frequency_cm-1": 65, "speed_km_per_s": 4.0, "lifetime_ps": 10, "percent_of_heat": 2.7}, {"branch": 3, "at": "q = (1/3, 0, 0)", "equivalent_wavevectors": 2, "frequency_cm-1": 74, "speed_km_per_s": 6.2, "lifetime_ps": 9.8, "percent_of_heat": 2.6}, {"branch": 1, "at": "q = (1/3, 1/7, 1/9)", "equivalent_wavevectors": 8, "frequency_cm-1": 60, "speed_km_per_s": 3.8, "lifetime_ps": 8.6, "percent_of_heat": 2.1}, {"branch": 3, "at": "q = (0, 1/7, 1/9)", "equivalent_wavevectors": 4, "frequency_cm-1": 85, "speed_km_per_s": 7.4, "lifetime_ps": 4.9, "percent_of_heat": 2.1}], "heat_capacity_weighted_anharmonic_linewidth_percent_of_frequency": 2.8, "cubic_forces_at_classical_thermal_displacements_percent_of_harmonic": 19, "four_phonon_percent_of_heat_carrying_phonons_scattering": 7, "tunnelling_percent_of_conductivity": 10}, "structure": {"cell": {"a": 10.14, "b": 5.92, "c": 4.735}, "sites": [["Ni", "4a", 0, 0, 0], ["Ni", "4c", 0.2268, 0.25, 0.4928], ["Si", "4c", 0.4058, 0.25, 0.9267], ["O", "4c", 0.055, 0.25, 0.7171], ["O", "4c", 0.4065, 0.25, 0.2682], ["O", "8d", 0.163, 0.5301, 0.2744]], "relaxed_in": "r²SCAN+U (U = 2.4 eV on Ni)", "starting_structure": "a measured one from the Crystallography Open Database"}, "ground_state": {"method": "r²SCAN+U", "program": "dft", "energy_above_hull_meV_per_atom": 0, "magnetic_order": "antiferromagnetic"}, "notes_on_the_results": {"notes": ["The forces are those of the antiferromagnetic state that was calculated, at 0 K. Its spins then have less symmetry than the crystal, so the fit averages the force constants over their domains, and misses the harmonic forces by 0.4%. Heat that the spins carry is left out, and so is their scattering of phonons. That scattering would lower the lattice's part, above all where the spins are disordered. In our test at 300 K, MnF₂, MnO and MnTe, and NiO and Fe₂O₃ with a U, came out at 0.7 to 1.4 times their measured conductivities, but Cr₂O₃ at 3.4 times.", "The conductivity would be 7% higher without four-phonon scattering, and unchanged in the relaxation-time approximation.", "Our own correction for the longest sound waves, which phono3py's mesh samples poorly, gives 15% of the conductivity.", "A separate calculation of its harmonic spectrum, by frozen waves, found no imaginary mode at its own wavevectors."]}, "run_times": {"this_property": ["Drawing of randomly displaced supercells: 4 s on 4 vCPUs (AMD EPYC).", "r²SCAN+U single point, 30 runs (spin-polarised): from 42 s (168 atoms, 2 k-points) to 4.0 min (280 atoms, 4 k-points) on 16 vCPUs, summing to 56 min.", "PBEsol+U single point (56 atoms, 16 k-points, spin-polarised): 32 s on 4 vCPUs (AMD EPYC).", "PBEsol+U single point (56 atoms, 72 k-points, spin-polarised): 33 s on 16 vCPUs (AMD EPYC).", "PBEsol+U relaxation (56 atoms, 16 k-points, spin-polarised, 5 steps): 23 s on 16 vCPUs (AMD EPYC).", "PBEsol+U single point with band energies, 2 runs (56 atoms, 72 k-points, spin-polarised): 88 s (bands at 31 k-points) and 1.9 min (bands at 55 k-points) on 16 vCPUs (AMD EPYC).", "PBEsol+U DFPT permittivity and Born charges with their ground state (56 atoms, 16 k-points, 96-point k-mesh for the field's response in a reduced basis, spin-polarised): 11 min on 32 vCPUs (AMD EPYC).", "phono3py and FourPhonon, phonon Boltzmann transport with three-phonon scattering and randomly sampled four-phonon processes, after a fit of force constants to given forces (28 atoms, 189 three-phonon q-points): 6.8 min on 16 vCPUs (AMD EPYC).", "Together these used 24 vCPU-hours."]}}